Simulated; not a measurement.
{"material": "amorphous SiO₂/largely crystalline HfO₂ with an oxide layer of Be", "family": "dipole layers between amorphous silica and largely crystalline hafnia", "design": {"dopant": "Be", "codopant": null, "share": 50}, "added_cations_1e14_per_cm2": {"Be": 7.26}, "method": "Learned potentials made this structure. NEP89 quenched the two films, and PET-MAD relaxed them, and then, with every mass set to 25 u, melted the middle of the stack at 5000 K, held it at 3200 K for 4.5 ps, cooled it to 1400 K in 9 ps and then to 100 K, and relaxed it. r²SCAN at 500 eV (PAW, Γ point, dipole correction) then relaxed it for up to 12 steps, towards 0.12 eV/Å. Atoms tagged 0 stayed where the potentials put them, and those tagged 2 moved as one body. The undoped stacks' and crystalline oxides' values were calculated beforehand in the DFT code, with the same PAW files. A threshold shift is the vacuum step of a blank, which is the same stack with a layer of HfO₂, less this stack's.", "check_against_measurements": "This method missed its check: for six elements, differences between mean shifts were 0.32 V off, where 0.25 was allowed and predicting no change gives 0.44. That supports a large change's direction, and not its size. The other quantities are unchecked. No measured shift was compared for Be.", "limits": "There is no silicon channel, gate metal or fixed charge, and the layer was put at the interface by hand. The potentials have no explicit long-range electrostatics. PET-MAD's energies favour large dipoles more than r²SCAN's do, so it probably exaggerates differences between layers. The slab's free faces can set its gap. The melt's height is fixed by an assumed volume for each oxide, which the added thickness mostly repeats.", "note": "This is one small glass. Its step scatters from glass to glass by 0.6 to 1.2 V, depending on the layer, so only the mean of many is a prediction. A state's shares are as the DFT code divides it among the atoms, and another division would give other shares.", "zero_of_the_shifts": "The blank only adds HfO₂ to HfO₂, which should shift nothing, yet its vacuum step lies 0.26 ± 0.05 V from that of the stack with no layer, for an unknown cause. So the zero of these shifts is unsure by about that much, and those from the blank were mostly more negative than the measured ones.", "threshold_shift_of_all_cells_V": {"mean": 0.151, "standard_error": 0.078, "cells": 127, "mean_from_the_stack_with_no_layer": 0.411}, "r2SCAN": {"vacuum_step_hafnia_less_silica_eV": -2.523, "slab_gap_eV": 1.513, "highest_filled_state_shares": {"O": 0.93, "Si": 0.07, "Hf": 0.0, "Be": 0.0}, "lowest_empty_state_shares": {"O": 0.38, "Si": 0.0, "Hf": 0.61, "Be": 0.0}, "threshold_shift_V": 1.108, "largest_force_left_eV_per_angstrom": 0.048, "dopants": {"Be": {"effective_coordination_number": 3.24, "oxygen_bond_angstrom": 1.576, "share_of_its_oxygens_on_Si": 0.42, "share_of_its_oxygens_on_Hf": 0.75}}, "Si_O_Si_bridges": 39, "oxygens_on_one_Si": 18, "O_O_bonds": 0}, "structure_from_the_learned_potentials": {"cell_angstrom": [10.5, 10.5, 27.0], "elements": "O O O O O Si Si O Si Si Si O Si Si O O O Si O Si Si O O Si Si Si O O O O O Si O O O O O O O O Si O O O Si O O O O O O O O Si O O O Si Si O Si Si Si O Si O Si O O O O O Hf O O O Hf O Hf O O O O O O O Hf O O O Hf Hf O O O O Hf O O O O O O Hf Hf O Hf O Hf O O Hf O O Hf Hf O O Hf O Hf O Hf O Hf O Hf O O Hf O Hf O O Hf O O O O O O O Hf Hf Be O Be O Be Be O Be Be O Be O Be O O O", "tags": "1010110000001111001011010011000100110011101000010101110010110100101101102112222212121122122122212121111111122221112221122112111222121212212112111111111111111111", "positions_angstrom": [[9.485, 7.443, 10.042], [6.463, 9.793, 5.022], [7.236, 3.804, 11.749], [7.145, 3.904, 5.402], [8.659, 3.904, 15.853], [9.34, 0.751, 8.778], [5.062, 9.721, 5.86], [4.737, 3.018, 5.946], [2.286, 0.317, 5.939], [1.471, 7.931, 7.208], [6.609, 5.971, 8.295], [3.157, 4.156, 7.676], [2.318, 8.931, 12.085], [8.8, 4.244, 11.814], [1.224, 8.169, 8.782], [3.514, 3.655, 16.08], [5.326, 6.929, 7.92], [5.747, 4.28, 6.137], [6.202, 3.225, 14.832], [3.699, 2.698, 7.135], [0.121, 8.554, 9.901], [5.133, 3.473, 10.7], [3.79, 0.089, 5.303], [3.186, 3.653, 14.416], [8.681, 3.822, 5.97], [6.807, 9.943, 8.289], [9.892, 9.966, 9.529], [3.631, 9.241, 11.145], [4.597, 8.189, 5.75], [6.177, 4.528, 7.688], [0.676, 4.201, 8.314], [4.223, 2.342, 9.925], [8.748, 3.639, 7.59], [8.982, 10.395, 5.082], [8.782, 5.887, 12.094], [6.955, 5.728, 9.885], [1.889, 9.407, 6.651], [8.011, 6.479, 7.574], [9.766, 2.138, 9.515], [7.701, 0.717, 8.768], [2.217, 4.292, 9.045], [4.516, 2.015, 8.354], [2.382, 0.747, 15.74], [9.978, 0.842, 7.299], [9.97, 1.032, 5.683], [5.452, 10.163, 7.399], [8.366, 7.775, 5.26], [2.674, 2.864, 9.907], [2.732, 6.909, 6.956], [2.452, 7.529, 12.851], [0.962, 0.732, 5.075], [6.05, 9.436, 12.14], [4.789, 1.031, 10.839], [5.109, 9.881, 10.901], [9.45, 2.54, 5.323], [2.49, 1.681, 6.813], [7.884, 7.938, 13.455], [7.912, 9.303, 5.6], [6.346, 8.519, 13.43], [6.053, 9.398, 9.648], [9.066, 6.73, 6.314], [8.464, 6.429, 13.676], [4.341, 6.862, 6.611], [4.889, 5.607, 5.706], [1.435, 0.124, 14.6], [9.337, 5.275, 5.632], [9.782, 3.62, 8.858], [6.263, 9.519, 14.752], [0.046, 7.358, 6.644], [2.37, 5.546, 9.949], [9.286, 4.505, 10.228], [7.828, 9.237, 7.234], [9.677, 9.462, 20.438], [1.598, 3.65, 14.227], [4.851, 0.701, 16.602], [0.29, 0.712, 20.159], [7.009, 7.711, 21.529], [5.857, 2.462, 21.969], [4.418, 2.46, 20.449], [3.049, 9.453, 21.911], [9.636, 9.656, 18.245], [0.605, 5.962, 21.974], [9.529, 3.461, 12.968], [5.858, 5.965, 21.969], [6.873, 1.163, 13.308], [10.141, 1.546, 16.389], [7.01, 4.212, 21.534], [3.048, 5.956, 21.922], [1.745, 9.308, 17.644], [0.291, 4.21, 20.162], [9.675, 2.462, 20.441], [2.833, 7.543, 17.729], [3.012, 0.71, 19.964], [5.538, 4.21, 20.153], [3.049, 2.452, 21.928], [4.198, 9.356, 18.294], [9.676, 5.962, 20.437], [4.152, 2.6, 18.312], [0.606, 2.459, 21.978], [3.951, 2.459, 13.646], [9.486, 2.574, 18.388], [8.261, 0.374, 15.572], [0.638, 3.965, 16.678], [2.932, 0.568, 17.677], [10.342, 3.032, 14.748], [0.223, 1.148, 14.049], [0.216, 6.011, 16.356], [5.539, 7.708, 20.143], [4.42, 5.958, 20.448], [3.015, 7.698, 19.963], [8.296, 2.465, 21.906], [8.31, 7.914, 17.897], [7.171, 9.667, 17.772], [4.268, 5.998, 18.218], [1.758, 7.707, 21.548], [1.756, 4.207, 21.554], [8.265, 4.212, 19.95], [9.091, 5.865, 18.113], [5.791, 2.628, 12.889], [8.265, 0.716, 19.949], [7.006, 0.712, 21.532], [1.597, 5.912, 18.109], [8.488, 0.79, 17.621], [8.297, 9.462, 21.899], [5.358, 2.672, 16.652], [1.673, 2.206, 18.102], [5.53, 9.237, 16.695], [3.013, 4.199, 19.97], [0.607, 9.459, 21.976], [4.422, 9.458, 20.44], [7.295, 5.497, 14.207], [1.758, 0.708, 21.55], [4.095, 7.934, 16.106], [0.293, 7.712, 20.154], [8.114, 4.072, 17.817], [5.858, 9.462, 21.962], [8.297, 5.966, 21.901], [9.961, 7.802, 16.79], [8.268, 7.71, 19.947], [6.527, 7.287, 17.176], [6.274, 4.621, 17.188], [5.536, 0.712, 20.147], [2.522, 4.048, 17.899], [3.48, 6.904, 14.34], [8.705, 6.265, 10.447], [1.958, 6.771, 15.815], [6.331, 4.43, 10.599], [0.332, 9.699, 15.428], [0.304, 9.162, 16.966], [9.796, 0.418, 15.265], [7.044, 2.225, 17.668], [5.653, 6.016, 17.478], [7.172, 0.301, 14.506], [3.822, 5.04, 13.931], [0.293, 2.511, 17.436], [0.955, 8.927, 11.249], [7.329, 4.284, 15.052], [2.227, 10.021, 13.336], [5.232, 7.418, 13.606], [9.804, 6.173, 14.558]]}, "structure_after_r2SCAN": {"cell_angstrom": [10.5, 10.5, 27.0], "elements": "O O O O O Si Si O Si Si Si O Si Si O O O Si O Si Si O O Si Si Si O O O O O Si O O O O O O O O Si O O O Si O O O O O O O O Si O O O Si Si O Si Si Si O Si O Si O O O O O Hf O O O Hf O Hf O O O O O O O Hf O O O Hf Hf O O O O Hf O O O O O O Hf Hf O Hf O Hf O O Hf O O Hf Hf O O Hf O Hf O Hf O Hf O Hf O O Hf O Hf O O Hf O O O O O O O Hf Hf Be O Be O Be Be O Be Be O Be O Be O O O", "tags": "1010110000001111001011010011000100110011101000010101110010110100101101102112222212121122122122212121111111122221112221122112111222121212212112111111111111111111", "positions_angstrom": [[9.392, 7.496, 9.935], [6.463, 9.793, 5.022], [7.281, 3.832, 11.668], [7.145, 3.904, 5.402], [8.849, 3.93, 15.554], [9.328, 0.769, 8.772], [5.062, 9.721, 5.86], [4.737, 3.018, 5.946], [2.286, 0.317, 5.939], [1.471, 7.931, 7.208], [6.609, 5.971, 8.295], [3.157, 4.156, 7.676], [2.362, 8.896, 11.849], [8.844, 4.273, 11.67], [1.203, 8.196, 8.77], [3.687, 3.684, 15.774], [5.326, 6.929, 7.92], [5.747, 4.28, 6.137], [6.416, 3.201, 14.515], [3.699, 2.698, 7.135], [0.07, 8.561, 9.852], [5.172, 3.488, 10.635], [3.79, 0.089, 5.303], [3.351, 3.634, 14.117], [8.681, 3.822, 5.97], [6.807, 9.943, 8.289], [9.882, 10.002, 9.54], [3.559, 9.293, 10.804], [4.597, 8.189, 5.75], [6.177, 4.528, 7.688], [0.676, 4.201, 8.314], [4.202, 2.382, 9.896], [8.748, 3.639, 7.59], [8.982, 10.395, 5.082], [8.82, 5.903, 11.944], [6.953, 5.772, 9.882], [1.889, 9.407, 6.651], [8.011, 6.479, 7.574], [9.758, 2.149, 9.515], [7.687, 0.734, 8.757], [2.216, 4.349, 9.046], [4.516, 2.015, 8.354], [2.533, 0.801, 15.445], [9.978, 0.842, 7.299], [9.97, 1.032, 5.683], [5.452, 10.163, 7.399], [8.366, 7.775, 5.26], [2.669, 2.89, 9.908], [2.732, 6.909, 6.956], [2.656, 7.503, 12.573], [0.962, 0.732, 5.075], [5.892, 9.463, 12.059], [4.818, 1.072, 10.813], [5.056, 9.902, 10.766], [9.45, 2.54, 5.323], [2.49, 1.681, 6.813], [8.008, 8.021, 13.161], [7.912, 9.303, 5.6], [6.444, 8.518, 13.22], [6.08, 9.37, 9.62], [9.066, 6.73, 6.314], [8.583, 6.52, 13.478], [4.341, 6.862, 6.611], [4.889, 5.607, 5.706], [1.603, 0.139, 14.312], [9.337, 5.275, 5.632], [9.799, 3.609, 8.816], [6.444, 9.524, 14.528], [0.046, 7.358, 6.644], [2.377, 5.598, 9.92], [9.265, 4.543, 10.099], [7.828, 9.237, 7.234], [9.871, 9.504, 20.102], [1.766, 3.65, 13.917], [5.015, 0.712, 16.298], [0.483, 0.755, 19.823], [7.202, 7.754, 21.193], [6.051, 2.504, 21.632], [4.611, 2.502, 20.113], [3.243, 9.496, 21.575], [9.833, 9.699, 17.922], [0.798, 6.005, 21.638], [9.634, 3.466, 12.753], [6.051, 6.008, 21.632], [7.103, 1.096, 12.984], [10.324, 1.567, 16.087], [7.203, 4.255, 21.198], [3.241, 5.999, 21.586], [1.936, 9.338, 17.337], [0.484, 4.253, 19.826], [9.868, 2.505, 20.105], [3.002, 7.558, 17.404], [3.206, 0.753, 19.627], [5.731, 4.252, 19.817], [3.242, 2.495, 21.591], [4.374, 9.388, 17.991], [9.869, 6.005, 20.101], [4.337, 2.638, 17.984], [0.799, 2.502, 21.642], [4.111, 2.369, 13.47], [9.666, 2.618, 18.061], [8.459, 0.384, 15.258], [0.825, 3.981, 16.368], [3.116, 0.608, 17.355], [10.526, 3.02, 14.464], [0.395, 1.146, 13.741], [0.382, 6.027, 16.055], [5.732, 7.751, 19.807], [4.614, 6.001, 20.112], [3.208, 7.74, 19.627], [8.49, 2.508, 21.57], [8.503, 7.948, 17.566], [7.368, 9.694, 17.453], [4.461, 6.033, 17.888], [1.951, 7.75, 21.212], [1.949, 4.25, 21.218], [8.459, 4.254, 19.613], [9.277, 5.891, 17.788], [5.91, 2.49, 12.597], [8.458, 0.759, 19.613], [7.2, 0.755, 21.196], [1.772, 5.938, 17.816], [8.674, 0.825, 17.299], [8.49, 9.505, 21.563], [5.538, 2.673, 16.302], [1.848, 2.234, 17.798], [5.701, 9.234, 16.422], [3.206, 4.242, 19.634], [0.8, 9.502, 21.64], [4.616, 9.501, 20.104], [7.444, 5.636, 14.13], [1.951, 0.75, 21.214], [4.276, 7.931, 15.809], [0.487, 7.755, 19.818], [8.275, 4.104, 17.49], [6.051, 9.504, 21.626], [8.491, 6.008, 21.565], [10.193, 7.828, 16.525], [8.461, 7.752, 19.611], [6.71, 7.313, 16.895], [6.445, 4.643, 16.841], [5.729, 0.754, 19.811], [2.698, 4.073, 17.575], [3.654, 6.841, 14.047], [8.658, 6.287, 10.32], [2.148, 6.741, 15.513], [6.335, 4.485, 10.581], [0.505, 9.723, 15.148], [0.492, 9.202, 16.681], [9.981, 0.433, 14.957], [7.223, 2.249, 17.332], [5.824, 6.04, 17.111], [7.384, 0.267, 14.197], [4.011, 4.988, 13.584], [0.475, 2.545, 17.124], [0.892, 8.864, 11.228], [7.494, 4.305, 14.776], [2.407, 9.991, 13.092], [5.439, 7.33, 13.419], [9.969, 6.297, 14.287]]}, "run_times": ["melt and quench of 2 cells with the learned potential PET-MAD, 64 runs (160 atoms): 2,552 to 5,423 s each on 4 vCPUs (AMD EPYC, Intel Xeon).", "r²SCAN relaxation, 127 runs (160 atoms): 100 to 763 s each on 16 vCPUs (AMD EPYC, Intel Xeon).", "HSE06 single point, 4 runs (160 atoms): 381 to 795 s each on 16 vCPUs (AMD EPYC, Intel Xeon)."]}